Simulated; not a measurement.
{"formula": "CuSiO3", "space_group": "R-3", "property": "band gap and magnetic moments under pressure", "method": {"name": "r²SCAN, from cells of slightly less and more volume with the shape and atoms relaxed, at 0 K", "program": "dft", "known_error": "In our tests of r²SCAN on nine mostly stiff crystals without moments, the gap's dE/d ln V was on average 1.0 eV from the measured one and its dE/dP 7 meV per GPa, though a soft crystal's error per GPa can be many times that, and those tests say nothing of a magnet's slopes."}, "notes": ["The remaining notes are on the crystal's structure and ground state.", "r²SCAN can choose the wrong magnetic order, or give one to a crystal that really has none."], "caution": "Some of these results are doubtful; see the notes after them.", "values": {"gap_slope_with_pressure_meV_per_GPa": 1.1, "gap_slope_with_log_volume_eV": -0.1, "least_direct_gap_slope_with_log_volume_eV": -0.1, "log_moment_slope_with_log_volume": -0.01, "hydrostatic_bulk_modulus_GPa": 88.5}, "structure": {"cell": {"a": 14.459, "c": 7.736}, "sites": [["Cu", "18f", 0.0101, 0.4089, 0.4448], ["Si", "18f", 0.0423, 0.825, 0.5373], ["O", "18f", 0.0166, 0.7173, 0.4304], ["O", "18f", 0.0574, 0.5544, 0.3751], ["O", "18f", 0.0707, 0.1817, 0.4154]], "relaxed_in": "r²SCAN", "starting_structure": "a measured one from the Crystallography Open Database"}, "ground_state": {"method": "r²SCAN", "program": "dft", "energy_above_hull_meV_per_atom": 50, "band_gap_eV": 1.84, "magnetic_order": "antiferromagnetic"}, "notes_on_the_results": {"notes": ["With 2% less and more volume (steps of 0.02 in ln V), and the shape and atoms relaxed, in the same magnetic order, the pressure changes by +1.81 and −1.73 GPa, which is a bulk modulus of 88.5 GPa. Each 1% of volume changes a by 0.29% and c by 0.42%.", "The r²SCAN gap changes by 0 meV when squeezed and by −4 meV when stretched, so dE/d ln V is −0.10 eV and dE/dP is 1.1 meV per GPa. The two sides differ, so that slope is rough.", "The gap stays direct, so the least direct gap has nearly the same slope.", "The integral of the spin density's size, which is 0.18 μB per atom, changes by 0.00% when squeezed and by −0.03% when stretched, so d ln m/d ln V is −0.01.", "A slope of under 1 eV in the volume is within the method's error, so even its sign is unsure.", "The remaining notes are on the crystal's structure and ground state.", "Without a U, the gap in r²SCAN of a compound with moments on an open d shell can be several times too narrow."]}, "run_times": {"this_property": ["r²SCAN relaxation in a fixed cell, 7 runs (60 atoms, 54 k-points, spin-polarised): from 2.1 min (4 steps) to 5.2 min (6 steps) on 16 vCPUs, summing to 24 min.", "r²SCAN single point with band energies, 3 runs (60 atoms, 54 k-points, bands at 30 k-points, spin-polarised): 96 s to 2.9 min each on 16 vCPUs (AMD EPYC), summing to 7.3 min.", "Together these used 8.4 vCPU-hours."]}}